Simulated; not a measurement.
{"material": "amorphous Ga₂O₃ on monolayer MoTe₂", "family": "amorphous insulators on monolayer channels", "design": {"channel": "MoTe2", "host": "Ga", "guest": null, "share": 0.2, "nitrogen": 0}, "what": "one periodic stack of amorphous Ga₂O₃ and monolayer MoTe₂, with two interfaces", "formula": "Ga68Mo12H8O106Te24", "method": "A stack is periodic, with one perfect trigonal prismatic sheet of 12 formula units between the two faces of a film of the insulator. The film was melted and quenched alone by the learned potential PET-MAD, with every mass set to 25 u, and four hydrogens on each face, which extra anions balance (two H₂O in an oxide). Restraints kept it within 21 Å, the anions apart, and each hydrogen on an anion near its face. That potential, with D3's dispersion, laid the sheet on the film and set the stack's height. Then r²SCAN+rVV10 relaxed its atoms for up to about eight steps at Γ, and r²SCAN at one other k-point lined up the sheet and the film's middle by the potentials at their atoms. The insulator's edges are medians over 6 cells of the glass alone, which PET-MAD quenched and r²SCAN relaxed. They are from PBE0 with 1/ε∞ of exact exchange, in one snapshot of PET-MAD's zero-point and 300 K vibrations. The sheet is cut from the 2H crystal, as r²SCAN+rVV10 relaxes that. Its edges are the free sheet's in HSE06, each moved as spin–orbit coupling moves r²SCAN's. The code is our DFT code, but for the crystal, the spin–orbit shifts and the glass's ε∞, which are VASP's.", "check_against_measurements": {"summary": "This method failed its check, against 20 barriers for holes by photoemission on MoS₂ and WS₂ of one or more layers. A change of insulator was 1.31 eV off (root mean square), where 0.5 was allowed and predicting no change gives 1.28. The values were 1.0 eV off, and the worst, one each of TiO₂ and ZnO, 2.5 eV. Three changes of channel on silica were 0.95 eV off, against 0.57. Six conduction edges by internal photoemission were from 0.4 eV too low to 1.4 eV too high. These figures are from before hydrogen was tethered to the anions in the melt. The channel's gap, which the barrier for electrons subtracts, is unchecked, as are the density, the permittivity and the bonds.", "properties": {}}, "caveats": ["The barriers rest on the dipoles of the film's faces, which the potential and the assumed amount of hydrogen set, and the standard errors leave that out. The potential feels no long-range field, and nothing keeps a film unpolarised. So a stack's barriers are for the film's middle, between faces whose own can differ by 2 eV. An insulator that is grown on a sheet may meet it quite differently, and its screening of the sheet's gap isn't included.", "A stack has a gap if r²SCAN gives it over 0.3 eV at its one k-point. The others are averaged in, and the mean is unsound if they are the majority.", "By our own rule, a cell is partly crystallised if its cations' strongest Bragg peak is over half a perfect crystal's. Glassy ones have 0.15 to 0.4 of it, and some lie between.", "The hybrid's gaps of these glasses can miss those of real films by about 2 eV either way. Silica's is 9.9 eV against a measured 8.9 (Afanas'ev and Stesmans, 2000).", "The quick quench leaves defects in some films, such as molecules of water, or silicon with under four anions."], "this_stack": {"electron_barrier_ev": -0.689, "hole_barrier_ev": 4.002, "r2scan_gap_at_one_k_point_ev": 0.717}, "mean_of_all_stacks": {"electron_barrier_ev": -0.324, "hole_barrier_ev": 3.636, "percent_with_a_gap": 93.333}, "partly_crystallised": false, "strongest_bragg_peak_of_the_cations": 0.244, "closest_pair_across_without_hydrogen": {"atoms": "Te–O", "angstrom": 3.0}, "hydrogens_on_no_anion": 0, "quench_ps": 15.3, "structure_from_learned_potential": {"lattice_angstrom": [[12.271, 0.0, 0.0], [-6.135, 10.627, 0.0], [0.0, 0.0, 26.473]], "sites_fractional": [["Mo", 0.1424, 0.651, 0.0654], ["Te", 0.8099, 0.3191, 0.9971], ["Te", 0.8099, 0.3184, 0.1325], ["Mo", 0.3094, 0.9852, 0.0652], ["Te", 0.9751, 0.6505, 0.9979], ["Te", 0.976, 0.6511, 0.1333], ["Mo", 0.1427, 0.1512, 0.0652], ["Te", 0.8084, 0.8161, 0.999], ["Te", 0.811, 0.82, 0.1345], ["Mo", 0.3082, 0.4842, 0.067], ["Te", 0.9752, 0.1499, 0.9973], ["Te", 0.9766, 0.1517, 0.1327], ["Mo", 0.4748, 0.8207, 0.0666], ["Te", 0.1435, 0.485, 0.9972], ["Te", 0.141, 0.484, 0.1336], ["Mo", 0.4763, 0.3184, 0.066], ["Te", 0.1418, 0.9833, 0.997], ["Te", 0.1435, 0.9857, 0.1331], ["Mo", 0.6438, 0.6517, 0.0678], ["Te", 0.3093, 0.3184, 0.9982], ["Te", 0.3088, 0.317, 0.1337], ["Mo", 0.8084, 0.9844, 0.0659], ["Te", 0.4776, 0.6551, 0.002], ["Te", 0.4754, 0.6527, 0.1346], ["Mo", 0.6428, 0.1515, 0.0652], ["Te", 0.3082, 0.818, 0.9973], ["Te", 0.3074, 0.8185, 0.1337], ["Mo", 0.8087, 0.4847, 0.0658], ["Te", 0.4765, 0.152, 0.9971], ["Te", 0.4764, 0.151, 0.1331], ["Mo", 0.9766, 0.8183, 0.0659], ["Te", 0.6422, 0.4858, 0.9984], ["Te", 0.6426, 0.4837, 0.1346], ["Mo", 0.9764, 0.3181, 0.0649], ["Te", 0.6419, 0.9844, 0.9978], ["Te", 0.642, 0.985, 0.1332], ["Ga", 0.0305, 0.8641, 0.5782], ["Ga", 0.1648, 0.1532, 0.8013], ["O", 0.4358, 0.687, 0.4951], ["Ga", 0.5365, 0.1152, 0.8364], ["O", 0.1449, 0.7621, 0.3796], ["Ga", 0.4057, 0.7646, 0.7016], ["O", 0.1835, 0.8809, 0.7285], ["O", 0.7422, 0.9079, 0.8154], ["O", 0.9376, 0.9111, 0.7321], ["Ga", 0.8411, 0.364, 0.3314], ["O", 0.4481, 0.2456, 0.6227], ["Ga", 0.59, 0.834, 0.335], ["O", 0.1473, 0.1214, 0.4724], ["O", 0.4182, 0.5584, 0.3873], ["O", 0.7365, 0.4247, 0.2994], ["O", 0.1618, 0.9987, 0.8152], ["O", 0.2559, 0.6761, 0.3196], ["Ga", 0.0981, 0.5913, 0.3703], ["Ga", 0.9274, 0.7187, 0.487], ["O", 0.483, 0.2362, 0.8471], ["O", 0.5215, 0.0078, 0.5064], ["O", 0.3357, 0.3686, 0.6531], ["O", 0.0171, 0.5726, 0.6003], ["O", 0.8763, 0.0358, 0.5504], ["O", 0.6002, 0.5441, 0.6358], ["O", 0.6235, 0.7946, 0.8983], ["O", 0.8381, 0.0783, 0.7301], ["Ga", 0.4494, 0.4185, 0.5904], ["O", 0.3235, 0.2829, 0.5525], ["Ga", 0.5261, 0.143, 0.4673], ["O", 0.9087, 0.7678, 0.424], ["Ga", 0.0682, 0.2849, 0.337], ["O", 0.5269, 0.9365, 0.3063], ["O", 0.7, 0.6618, 0.85], ["Ga", 0.0076, 0.2282, 0.7019], ["Ga", 0.9065, 0.9633, 0.3353], ["Ga", 0.8291, 0.7784, 0.6908], ["Ga", 0.0457, 0.8676, 0.8547], ["Ga", 0.5379, 0.0705, 0.7341], ["O", 0.7956, 0.162, 0.472], ["O", 0.6936, 0.1895, 0.3127], ["O", 0.4047, 0.0797, 0.7039], ["Ga", 0.6039, 0.7463, 0.5095], ["O", 0.9402, 0.914, 0.8848], ["Ga", 0.6635, 0.5032, 0.6959], ["O", 0.6869, 0.4399, 0.8003], ["Ga", 0.6996, 0.9593, 0.696], ["Ga", 0.629, 0.3873, 0.3586], ["O", 0.1164, 0.0431, 0.5698], ["Ga", 0.3954, 0.6751, 0.4283], ["O", 0.5012, 0.224, 0.3564], ["O", 0.4596, 0.8147, 0.3872], ["Ga", 0.5919, 0.8888, 0.8497], ["Ga", 0.5463, 0.0972, 0.3475], ["Ga", 0.1814, 0.7004, 0.6135], ["O", 0.2847, 0.7856, 0.6689], ["O", 0.8402, 0.657, 0.6513], ["O", 0.1557, 0.9899, 0.4003], ["Ga", 0.0308, 0.4434, 0.5682], ["O", 0.7733, 0.4383, 0.701], ["O", 0.5533, 0.4726, 0.3176], ["Ga", 0.6559, 0.5138, 0.4748], ["O", 0.5854, 0.0802, 0.4145], ["O", 0.9091, 0.3029, 0.6872], ["O", 0.5851, 0.023, 0.8727], ["O", 0.678, 0.7642, 0.3736], ["Ga", 0.2892, 0.3838, 0.3936], ["O", 0.6506, 0.7833, 0.5765], ["O", 0.4618, 0.7279, 0.8263], ["Ga", 0.1632, 0.7245, 0.742], ["Ga", 0.5348, 0.6308, 0.8528], ["O", 0.6937, 0.8092, 0.6722], ["O", 0.9528, 0.8481, 0.3218], ["O", 0.0735, 0.2595, 0.5309], ["Ga", 0.7331, 0.3432, 0.5474], ["O", 0.671, 0.2023, 0.5869], ["Ga", 0.7849, 0.1172, 0.292], ["O", 0.5053, 0.678, 0.302], ["O", 0.0364, 0.1555, 0.6459], ["Ga", 0.2061, 0.0062, 0.4789], ["O", 0.0865, 0.1514, 0.7382], ["O", 0.6938, 0.6871, 0.4751], ["Ga", 0.2724, 0.9407, 0.6638], ["O", 0.2851, 0.4201, 0.4639], ["O", 0.6783, 0.8831, 0.4656], ["O", 0.1386, 0.8343, 0.6175], ["O", 0.2225, 0.0808, 0.6601], ["Ga", 0.6522, 0.0154, 0.4613], ["O", 0.3661, 0.993, 0.346], ["Ga", 0.8896, 0.1942, 0.5262], ["O", 0.5436, 0.9155, 0.722], ["O", 0.9429, 0.7057, 0.8185], ["Ga", 0.3198, 0.8278, 0.3541], ["Ga", 0.0935, 0.1115, 0.404], ["O", 0.0985, 0.7905, 0.8984], ["Ga", 0.0172, 0.4443, 0.728], ["O", 0.3053, 0.7587, 0.5618], ["O", 0.4157, 0.9951, 0.6168], ["O", 0.1427, 0.4034, 0.7125], ["O", 0.9973, 0.1042, 0.8271], ["Ga", 0.0386, 0.8317, 0.3743], ["O", 0.7699, 0.4579, 0.5986], ["O", 0.0852, 0.848, 0.5069], ["Ga", 0.3394, 0.5885, 0.3206], ["O", 0.8727, 0.733, 0.5526], ["O", 0.5995, 0.4931, 0.542], ["Ga", 0.0554, 0.032, 0.6825], ["O", 0.8233, 0.5449, 0.4801], ["O", 0.2036, 0.5338, 0.6126], ["O", 0.4178, 0.5183, 0.9011], ["O", 0.6453, 0.163, 0.6809], ["O", 0.7306, 0.6455, 0.7382], ["O", 0.9233, 0.4119, 0.7844], ["Ga", 0.8467, 0.4132, 0.4516], ["Ga", 0.1312, 0.444, 0.4517], ["Ga", 0.3654, 0.2454, 0.6901], ["Ga", 0.3886, 0.9337, 0.5515], ["O", 0.2341, 0.4161, 0.3262], ["O", 0.2829, 0.6668, 0.7457], ["O", 0.9117, 0.9884, 0.4067], ["O", 0.3678, 0.099, 0.4471], ["Ga", 0.5032, 0.3562, 0.7922], ["O", 0.7414, 0.0306, 0.6332], ["Ga", 0.3338, 0.1164, 0.3798], ["O", 0.049, 0.1258, 0.3327], ["O", 0.9597, 0.4966, 0.8893], ["O", 0.76, 0.9648, 0.3157], ["O", 0.8872, 0.38, 0.5175], ["O", 0.3214, 0.1964, 0.7617], ["Ga", 0.2896, 0.0227, 0.7682], ["O", 0.5198, 0.3669, 0.7214], ["O", 0.2145, 0.4846, 0.8377], ["O", 0.9234, 0.2681, 0.3142], ["O", 0.0989, 0.2976, 0.4077], ["Ga", 0.3129, 0.6052, 0.5497], ["Ga", 0.7635, 0.361, 0.7646], ["O", 0.6343, 0.3061, 0.4893], ["Ga", 0.0359, 0.1331, 0.578], ["Ga", 0.3041, 0.4092, 0.8488], ["O", 0.1549, 0.5089, 0.5179], ["Ga", 0.5545, 0.6718, 0.6296], ["O", 0.0025, 0.4665, 0.4246], ["O", 0.4288, 0.5635, 0.5797], ["O", 0.4275, 0.6391, 0.6754], ["Ga", 0.576, 0.5962, 0.3627], ["O", 0.4597, 0.4758, 0.8122], ["Ga", 0.2201, 0.2774, 0.501], ["O", 0.417, 0.9975, 0.7928], ["Ga", 0.2904, 0.1319, 0.5857], ["Ga", 0.2862, 0.6409, 0.8137], ["Ga", 0.5366, 0.1583, 0.6313], ["Ga", 0.7929, 0.9256, 0.6025], ["O", 0.0381, 0.5951, 0.7028], ["Ga", 0.7767, 0.8293, 0.8715], ["Ga", 0.7764, 0.6144, 0.8014], ["Ga", 0.7891, 0.8296, 0.4293], ["O", 0.9233, 0.2752, 0.5904], ["O", 0.2748, 0.2311, 0.3832], ["O", 0.3123, 0.0318, 0.538], ["O", 0.9275, 0.9031, 0.6324], ["Ga", 0.8893, 0.0043, 0.7766], ["O", 0.2522, 0.2476, 0.8559], ["Ga", 0.2722, 0.4773, 0.6631], ["Ga", 0.787, 0.2042, 0.6374], ["Ga", 0.0366, 0.6478, 0.8598], ["O", 0.795, 0.1101, 0.2239], ["O", 0.6437, 0.1956, 0.7814], ["O", 0.7575, 0.3656, 0.3922], ["O", 0.1645, 0.6924, 0.813], ["Ga", 0.9005, 0.543, 0.6531], ["O", 0.6043, 0.4864, 0.4082], ["O", 0.9826, 0.5159, 0.3225], ["O", 0.2288, 0.5905, 0.4136], ["Ga", 0.743, 0.5908, 0.5858], ["H", 0.5762, 0.4929, 0.2827], ["H", 0.8087, 0.19, 0.2116], ["H", 0.5331, 0.9466, 0.2701], ["H", 0.7979, 0.5134, 0.2972], ["H", 0.9505, 0.4374, 0.8631], ["H", 0.9812, 0.0519, 0.8578], ["H", 0.3988, 0.2089, 0.8606], ["H", 0.381, 0.5576, 0.9211]]}, "structure_after_r2scan": {"lattice_angstrom": [[12.271, 0.0, 0.0], [-6.135, 10.627, 0.0], [0.0, 0.0, 26.473]], "sites_fractional": [["Mo", 0.116, 0.6374, 0.0668], ["Te", 0.7775, 0.3051, 0.9978], ["Te", 0.7783, 0.3056, 0.1347], ["Mo", 0.2719, 0.9655, 0.0665], ["Te", 0.9442, 0.6378, 0.0008], ["Te", 0.9452, 0.6383, 0.1332], ["Mo", 0.1177, 0.1373, 0.0662], ["Te", 0.7791, 0.804, 0.9996], ["Te", 0.7799, 0.8063, 0.1365], ["Mo", 0.2702, 0.4643, 0.0684], ["Te", 0.9443, 0.1369, 0.0004], ["Te", 0.9476, 0.1382, 0.1319], ["Mo", 0.4426, 0.8123, 0.0681], ["Te", 0.1123, 0.4712, 0.9977], ["Te", 0.109, 0.4703, 0.1364], ["Mo", 0.4455, 0.3112, 0.067], ["Te", 0.112, 0.971, 0.9972], ["Te", 0.1125, 0.9721, 0.1359], ["Mo", 0.6175, 0.638, 0.0682], ["Te", 0.2782, 0.3055, 0.9983], ["Te", 0.2776, 0.303, 0.1362], ["Mo", 0.7722, 0.9662, 0.0673], ["Te", 0.4434, 0.6407, 0.0059], ["Te", 0.4436, 0.6385, 0.1341], ["Mo", 0.616, 0.1377, 0.0669], ["Te", 0.2776, 0.8044, 0.9975], ["Te", 0.2753, 0.8048, 0.1364], ["Mo", 0.7728, 0.4676, 0.0671], ["Te", 0.4448, 0.1384, 0.0007], ["Te", 0.4441, 0.1377, 0.1326], ["Mo", 0.9468, 0.8104, 0.0672], ["Te", 0.6119, 0.473, 0.9981], ["Te", 0.6113, 0.4711, 0.1367], ["Mo", 0.9454, 0.3098, 0.0663], ["Te", 0.6103, 0.971, 0.9985], ["Te", 0.6093, 0.9705, 0.136], ["Ga", 0.0395, 0.8631, 0.5789], ["Ga", 0.1731, 0.1563, 0.7998], ["O", 0.4406, 0.6869, 0.4955], ["Ga", 0.5435, 0.1192, 0.8371], ["O", 0.1495, 0.7666, 0.3794], ["Ga", 0.414, 0.7665, 0.7038], ["O", 0.1937, 0.882, 0.7283], ["O", 0.747, 0.9083, 0.816], ["O", 0.9464, 0.9151, 0.7324], ["Ga", 0.8449, 0.368, 0.3309], ["O", 0.4562, 0.2503, 0.6231], ["Ga", 0.5965, 0.8403, 0.3348], ["O", 0.1536, 0.1238, 0.4717], ["O", 0.4221, 0.5624, 0.3875], ["O", 0.7407, 0.429, 0.2995], ["O", 0.1681, 0.0008, 0.8145], ["O", 0.2609, 0.6796, 0.3207], ["Ga", 0.1044, 0.596, 0.371], ["Ga", 0.9325, 0.7246, 0.4863], ["O", 0.4895, 0.2397, 0.8453], ["O", 0.5253, 0.0086, 0.5054], ["O", 0.3439, 0.3729, 0.6535], ["O", 0.0246, 0.571, 0.6011], ["O", 0.8853, 0.0292, 0.5505], ["O", 0.6086, 0.5467, 0.6359], ["O", 0.6252, 0.7935, 0.8977], ["O", 0.8489, 0.0809, 0.7295], ["Ga", 0.4568, 0.4201, 0.5906], ["O", 0.3289, 0.2844, 0.5531], ["Ga", 0.5276, 0.1439, 0.4671], ["O", 0.9149, 0.7754, 0.4235], ["Ga", 0.0735, 0.2907, 0.3362], ["O", 0.5328, 0.9415, 0.3057], ["O", 0.7083, 0.6658, 0.8495], ["Ga", 0.0176, 0.231, 0.7007], ["Ga", 0.9111, 0.9691, 0.3354], ["Ga", 0.8399, 0.7811, 0.6913], ["Ga", 0.0527, 0.8716, 0.8552], ["Ga", 0.5467, 0.0718, 0.7353], ["O", 0.8005, 0.1629, 0.4738], ["O", 0.6997, 0.1956, 0.3141], ["O", 0.4176, 0.0808, 0.7017], ["Ga", 0.6091, 0.7498, 0.51], ["O", 0.9465, 0.9196, 0.8826], ["Ga", 0.67, 0.5053, 0.6963], ["O", 0.6973, 0.4451, 0.7995], ["Ga", 0.7087, 0.9641, 0.6957], ["Ga", 0.6325, 0.3922, 0.3583], ["O", 0.1263, 0.041, 0.5688], ["Ga", 0.4024, 0.6804, 0.4286], ["O", 0.5059, 0.2283, 0.3565], ["O", 0.4649, 0.8196, 0.3873], ["Ga", 0.5953, 0.8889, 0.8498], ["Ga", 0.551, 0.1015, 0.3472], ["Ga", 0.1916, 0.697, 0.6154], ["O", 0.3023, 0.7926, 0.6671], ["O", 0.8497, 0.6605, 0.6507], ["O", 0.1606, 0.9949, 0.3979], ["Ga", 0.019, 0.4423, 0.5625], ["O", 0.7797, 0.4398, 0.7002], ["O", 0.5548, 0.475, 0.3172], ["Ga", 0.6589, 0.5185, 0.4742], ["O", 0.5916, 0.0855, 0.4142], ["O", 0.9205, 0.306, 0.6838], ["O", 0.5924, 0.0255, 0.8712], ["O", 0.6824, 0.7687, 0.3739], ["Ga", 0.2942, 0.3882, 0.3936], ["O", 0.6571, 0.7848, 0.5768], ["O", 0.4669, 0.7289, 0.8249], ["Ga", 0.1646, 0.7245, 0.7456], ["Ga", 0.5425, 0.6338, 0.8525], ["O", 0.7063, 0.8146, 0.6712], ["O", 0.9571, 0.8538, 0.3215], ["O", 0.0781, 0.2541, 0.5305], ["Ga", 0.7296, 0.3412, 0.5471], ["O", 0.6729, 0.2043, 0.5882], ["Ga", 0.7894, 0.1228, 0.2914], ["O", 0.5111, 0.6823, 0.3031], ["O", 0.0418, 0.155, 0.6446], ["Ga", 0.2117, 0.0086, 0.4787], ["O", 0.1015, 0.1592, 0.7357], ["O", 0.6995, 0.6919, 0.4753], ["Ga", 0.2817, 0.9398, 0.6636], ["O", 0.2915, 0.4221, 0.4642], ["O", 0.6829, 0.8868, 0.4659], ["O", 0.1463, 0.8317, 0.6177], ["O", 0.2315, 0.0821, 0.6593], ["Ga", 0.6557, 0.0185, 0.4608], ["O", 0.3712, 0.9966, 0.3455], ["Ga", 0.8954, 0.181, 0.526], ["O", 0.5535, 0.9177, 0.723], ["O", 0.9534, 0.7103, 0.8168], ["Ga", 0.3245, 0.8322, 0.354], ["Ga", 0.0993, 0.1151, 0.4034], ["O", 0.1032, 0.7932, 0.8987], ["Ga", 0.0264, 0.4472, 0.7256], ["O", 0.3088, 0.7598, 0.5599], ["O", 0.4202, 0.0004, 0.6145], ["O", 0.1518, 0.4067, 0.7115], ["O", 0.0062, 0.1092, 0.8248], ["Ga", 0.0433, 0.836, 0.3734], ["O", 0.7771, 0.4609, 0.5975], ["O", 0.0921, 0.8498, 0.5058], ["Ga", 0.3446, 0.5926, 0.32], ["O", 0.8805, 0.7355, 0.5525], ["O", 0.6059, 0.4956, 0.5418], ["Ga", 0.0655, 0.0357, 0.6827], ["O", 0.8264, 0.5526, 0.477], ["O", 0.2237, 0.5496, 0.6153], ["O", 0.4311, 0.5179, 0.9002], ["O", 0.6556, 0.1615, 0.6817], ["O", 0.7397, 0.6487, 0.7377], ["O", 0.932, 0.4117, 0.7818], ["Ga", 0.8521, 0.4234, 0.4502], ["Ga", 0.1368, 0.4483, 0.452], ["Ga", 0.3715, 0.2495, 0.69], ["Ga", 0.3925, 0.9339, 0.5506], ["O", 0.2396, 0.421, 0.3258], ["O", 0.2863, 0.669, 0.746], ["O", 0.9171, 0.9938, 0.4071], ["O", 0.3704, 0.0979, 0.4452], ["Ga", 0.5153, 0.3633, 0.7928], ["O", 0.7505, 0.0325, 0.6322], ["Ga", 0.338, 0.1203, 0.3786], ["O", 0.0538, 0.1313, 0.3331], ["O", 0.9561, 0.4934, 0.8859], ["O", 0.7656, 0.9722, 0.3175], ["O", 0.8841, 0.3889, 0.5157], ["O", 0.3267, 0.1932, 0.7593], ["Ga", 0.2958, 0.024, 0.7685], ["O", 0.527, 0.3688, 0.7217], ["O", 0.2213, 0.4826, 0.8361], ["O", 0.9292, 0.2734, 0.3127], ["O", 0.1048, 0.3058, 0.407], ["Ga", 0.3181, 0.606, 0.5509], ["Ga", 0.772, 0.3639, 0.7644], ["O", 0.6308, 0.3065, 0.4897], ["Ga", 0.0462, 0.1298, 0.5776], ["Ga", 0.3141, 0.4119, 0.8499], ["O", 0.1575, 0.5044, 0.5195], ["Ga", 0.5621, 0.6736, 0.6302], ["O", 0.0089, 0.4736, 0.4255], ["O", 0.4364, 0.565, 0.5802], ["O", 0.4408, 0.643, 0.6782], ["Ga", 0.5791, 0.6013, 0.3612], ["O", 0.4675, 0.4797, 0.8104], ["Ga", 0.2273, 0.2794, 0.501], ["O", 0.4244, 0.0016, 0.7926], ["Ga", 0.3006, 0.133, 0.5857], ["Ga", 0.2912, 0.6402, 0.8143], ["Ga", 0.5411, 0.1586, 0.6348], ["Ga", 0.801, 0.9238, 0.6042], ["O", 0.047, 0.6, 0.702], ["Ga", 0.7816, 0.8308, 0.8744], ["Ga", 0.7861, 0.6198, 0.8018], ["Ga", 0.7935, 0.8344, 0.4291], ["O", 0.9234, 0.2749, 0.5862], ["O", 0.2802, 0.2361, 0.3829], ["O", 0.3214, 0.0363, 0.5361], ["O", 0.9389, 0.9045, 0.6326], ["Ga", 0.8914, 0.0025, 0.7778], ["O", 0.2639, 0.2499, 0.8535], ["Ga", 0.2846, 0.4844, 0.6646], ["Ga", 0.7933, 0.2051, 0.636], ["Ga", 0.0403, 0.6495, 0.8619], ["O", 0.7783, 0.1016, 0.2244], ["O", 0.6504, 0.2, 0.7816], ["O", 0.7613, 0.3706, 0.3919], ["O", 0.1696, 0.692, 0.815], ["Ga", 0.9069, 0.5447, 0.6527], ["O", 0.6073, 0.4915, 0.4076], ["O", 0.988, 0.5192, 0.3237], ["O", 0.235, 0.5974, 0.4158], ["Ga", 0.7502, 0.5934, 0.5856], ["H", 0.5731, 0.4911, 0.2817], ["H", 0.7857, 0.1775, 0.2098], ["H", 0.5421, 0.9537, 0.2694], ["H", 0.7989, 0.5176, 0.294], ["H", 0.9571, 0.4385, 0.8597], ["H", 0.9898, 0.0596, 0.8563], ["H", 0.4073, 0.2165, 0.8603], ["H", 0.4056, 0.5569, 0.9264]]}, "definitions": "The barrier for holes is the channel's valence edge less the insulator's, and that for electrons is the insulator's conduction edge less the channel's. By our own rule, the glass's valence edge passes over one filled level for every 20 anions, which in oxides usually puts it 0.2 to 0.7 eV under the highest, and with nitrogen can put it further. Its conduction edge passes over up to as many empty levels that are spread over fewer than ten atoms.", "run_times": ["r²SCAN and HSE06 on the channel in our DFT code, 2 runs (3 to 12 atoms): 17 to 235 s each on 16 vCPUs (AMD EPYC, Intel Xeon).", "melt, quench and vibrations of the glass with PET-MAD, 6 runs (125 atoms): 2,142 to 2,286 s each on 4 vCPUs (AMD EPYC).", "r²SCAN relaxation of the glass in our DFT code, 6 runs (125 atoms): 135 to 645 s each on 16 vCPUs (AMD EPYC, Intel Xeon).", "levels of the glass in our DFT code, once with HSE06 and twice with dielectric-dependent PBE0, 6 runs (125 atoms): 434 to 827 s each on 16 vCPUs (AMD EPYC).", "melt and quench of the film with PET-MAD, 16 runs (182 atoms): 2,116 to 4,493 s each on 4 vCPUs (AMD EPYC).", "relaxation of the sheet on the film with PET-MAD and D3, 16 runs (218 atoms): 490 to 1,117 s each on 4 vCPUs (AMD EPYC).", "r²SCAN+rVV10 relaxation of the stack in our DFT code, 15 runs (218 atoms): 106 to 321 s each on 16 vCPUs (AMD EPYC, Intel Xeon).", "r²SCAN+rVV10 relaxation of the stack in our DFT code, with no result as it stopped with an error, 2 runs: 281 to 471 s each on 16 vCPUs (AMD EPYC, Intel Xeon)."]}